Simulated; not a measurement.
{"formula": "SrBiCoRuO6", "space_group": "Pc", "property": "band gap", "method": {"name": "HSE06, without phonons or spin–orbit coupling", "program": "dft", "known_error": "In our tests on 44 magnetic insulators of 3d metals, HSE06 missed the measured gap, mostly an edge of absorption, by 0.7 eV on average, and was usually too wide."}, "notes": ["Spin–orbit coupling, which is left out, may narrow this gap.", "In our tests on 266 insulators with bismuth, it took 0.45 eV off the gap in the median, and up to 1.7.", "HSE06's band edges were sought on its k-mesh, at points where the ground state's bands lie at or near their edges, and where its own levels pointed to a narrower gap. So a place that symmetry doesn't fix is usually taken from those bands, and is only rough.", "An atomic sphere holds only a third to three quarters of a 4d or 5d ion's spin.", "Coordinates of k are in the reciprocal axes of the conventional cell.", "The remaining notes are on the crystal's structure and ground state.", "The magnetic orders were compared without spin–orbit coupling, which is strong on Ru, and can change which is lowest.", "r²SCAN+U can choose the wrong magnetic order, or give one to a crystal that really has none."], "caution": "Some of these results are doubtful; see the notes after them.", "structure": {"cell": {"a": 5.672, "b": 5.564, "c": 9.691, "beta": 125.78}, "sites": [["Sr", "2a", 0, 0.2363, 0], ["Bi", "2a", 0.484, 0.2022, 0.4968], ["Co", "2a", 0.7478, 0.2644, 0.2493], ["Ru", "2a", 0.2445, 0.2584, 0.7467], ["O", "2a", 0.0314, 0.4689, 0.7906], ["O", "2a", 0.074, 0.0316, 0.2872], ["O", "2a", 0.4375, 0.4849, 0.2229], ["O", "2a", 0.4717, 0.0332, 0.7007], ["O", "2a", 0.559, 0.1964, 0.9913], ["O", "2a", 0.9258, 0.2382, 0.5075]], "relaxed_in": "r²SCAN+U (U = 2.3 eV on Co)", "starting_structure": "a calculated one from the Materials Project"}, "values": {"band_gap_eV": 1.96, "gap_type": "indirect", "valence_top_at": "zone-boundary point k = (0.5, 0.5, −0.5)", "conduction_bottom_at": "zone-boundary point k = (0, 0, 0.5)", "least_direct_gap_eV": 2.23, "least_direct_gap_at": "near k = (0.29, 0.05, −0.54)", "band_gap_with_spin_orbit_eV": null, "sizes_of_the_largest_moments_within_atomic_spheres_μB": {"Co": 2.61, "Ru": 1.54, "O": 0.24}}, "ground_state": {"method": "r²SCAN+U", "program": "dft", "energy_above_hull_meV_per_atom": 10, "band_gap_eV": 1.06, "band_gap_with_spin_orbit_eV": 1.02, "magnetic_order": "antiferromagnetic"}, "notes_on_the_results": {"notes": ["HSE06 can hold up moments and open a false gap in a compound of a 4d or 5d metal that is really a metal, as many ruthenates and molybdates are.", "HSE06 with spin–orbit coupling isn't set up here for magnets. The change that the coupling makes in r²SCAN+U would leave a gap of 1.92 eV, but what it does to this partly filled shell there needn't hold in HSE06.", "The remaining notes are on the crystal's structure and ground state.", "The crystal's relaxation moved far from the starting structure."]}, "run_times": {"this_property": ["HSE06 single point with band energies (20 atoms, 36 k-points, bands at 7 k-points, spin-polarised): 2.2 min on 16 vCPUs (AMD EPYC)."]}}